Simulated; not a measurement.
{"formula": "PmSmO2Cl2", "space_group": "P4mm", "property": "effective masses", "method": {"name": "r²SCAN without spin–orbit coupling or phonons, as the bare bands' conductivity masses, averaged over each edge's carriers at 300 K", "program": "Our DFT code and BoltzTraP2 26.3.1", "known_error": "We have no test with 4f electrons in the core, and in our tests against HSE06 with spin–orbit coupling, r²SCAN's mean masses were 8% off for the electrons of 12 semiconductors and 13% off for the holes of nine, which were mostly too light."}, "notes": ["A carrier's mass is the harmonic mean over directions.", "The distance to the next band is the least at one k-point, among the states within 0.1 eV of the edge.", "Real 4f levels, which are left out, can lie within the gap, and then take the place of a band edge.", "The remaining notes are on the crystal's structure and ground state.", "Pm and Sm are calculated as trivalent, with their 4f electrons held in the core, so those moments and levels are left out. Their PAW files are pslibrary's, regenerated with an added f projector that was set by agreement with VASP.", "Sm's empty 4f level may really lie below the conduction band, and narrow the gap.", "The gap in r²SCAN is usually too narrow, unless a real 4f level lies inside it."], "values": {"electron_mass_mₑ": 0.52, "electron_masses_by_direction_mₑ": {"in the ab plane": 0.46, "along c": 0.7}, "electron_density_of_states_mass_mₑ": 0.52, "effective_density_of_conduction_states_at_300_K_per_cm3": 9.5e+18, "conduction_bottom_at": "Γ", "distance_to_the_next_conduction_band_eV": 0.38, "hole_mass_mₑ": 2.1, "hole_masses_by_direction_mₑ": {"in the ab plane": 1.6, "along c": 6.0}, "hole_density_of_states_mass_mₑ": 8.9, "effective_density_of_valence_states_at_300_K_per_cm3": 6.7e+20, "valence_top_at": "Γ", "distance_to_the_next_valence_band_eV": 0.0}, "structure": {"cell": {"a": 4, "c": 6.759}, "sites": [["Pm", "1a", 0, 0, 0], ["Sm", "1b", 0.5, 0.5, 0.3448], ["O", "2c", 0.5, 0, 0.1745], ["Cl", "1a", 0, 0, 0.5442], ["Cl", "1b", 0.5, 0.5, 0.8011]], "relaxed_in": "r²SCAN", "starting_structure": "a calculated one from the Open Quantum Materials Database"}, "ground_state": {"method": "r²SCAN", "program": "our DFT code", "energy_above_hull_meV_per_atom": 0, "magnetic_order_without_4f_moments": "none"}, "notes_on_the_results": {"notes": ["Two bands meet at the valence top, to within 5 meV."]}, "run_times": {"this_property": ["Our DFT code, r²SCAN single point with band energies, 7 runs (6 atoms, 96 k-points): from 5 s (bands at 60 k-points) to 19 s (bands at 320 k-points) on 4 vCPUs, summing to 84 s.", "BoltzTraP2, band interpolation and Boltzmann transport (6 atoms, 5 bands, 667 irreducible k-points): 35 s on 4 vCPUs (AMD EPYC).", "Together these used 7.9 vCPU-minutes."]}}